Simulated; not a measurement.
{"reaction": "[Ni(H₂O)₆]²⁺ + P₂O₇⁴⁻ ⇌ [Ni(P₂O₇)(H₂O)₄]²⁻ + 2 H₂O", "what": "Binding of P₂O₇⁴⁻, to give Ni(II) with 1 × pyrophosphate, at a net charge of −2", "ligand": {"name": "pyrophosphate", "as_a_neutral_molecule": "H₄P₂O₇", "SMILES_without_its_movable_protons,_and_with_its_donors_numbered": "[O-:1]P([O-:2])(=[O:3])OP([O-:4])([O-:5])=[O:6]"}, "about": "An equilibrium in water at 25 °C and infinite dilution, of the sort that decides what wet etches, cleans and polishes dissolve and keep in solution. A complex here has one central atom, and is given in its lowest form found, with whatever number of bound waters that has. Ions and ligands are crossed to fill series, so many of these species would really precipitate, polymerise or react further, or form too slowly to be seen, and none of that is considered.", "series": ["Binding of P₂O₇⁴⁻, to give M(II) with 1 × pyrophosphate, at a net charge of −2", "Binding of L, with a charge of −4, to give Ni(II) with 1 × L, at a net charge of −2", "Binding of P₂O₇⁴⁻, to give Ni(II) with n × pyrophosphate, at a net charge of +2 − 4n"], "method": {"solvent": "There are two models of the water, both inside a continuum. The fuller one gives each solute 12 explicit outer waters, beyond any that are bound to its centre. The other has no outer waters. The continuum has no hydrogen bonds, and hydrates small or highly charged ions too weakly, so without outer waters a reaction that neutralises charge is often too favourable by many powers of ten.", "structures": "The learned potential OrbMol-v2, with a cheap continuum and corrections from DFT, searched the number of bound waters, the donors, the protons' places, the shape and the conformation. The lowest forms were then relaxed in B3LYP-D4 by PySCF, in C-PCM water with SMD's radii, with def2-SVP on H to F, def2-TZVP on heavier atoms (less the main groups' f functions), and diffuse functions on N, chalcogens and halogens. They were ranked by their free energy in ωB97M-V, the main method, less 8 kJ/mol for each bound water, which is our estimate of its gain from outer waters. The lowest was given outer waters, as were any close second and any likely form with one or two more bound waters, which may last only among outer ones. The lowest of those was then taken, by that method and the potential's vibrations, or by DFT's own where those were in doubt. It's used in every method. The model with no outer waters uses the form from which that cluster was begun, which needn't be its own lowest. Except under its clusters, a species is described below as it is with no outer waters.", "outer_waters": "The learned potential searched about 250 arrangements of the outer waters on that form, and B3LYP-D4 relaxed the whole of the likeliest cluster in which the solute keeps its protons and ligands. Its vibrations are from one-sided differences of DFT's forces, less the potential's estimate of their anharmonic error. A solute X has the chemical potential of X(H₂O)₁₂, less that of (H₂O)₁₂ at a twelfth of the liquid's concentration. One minimum so stands for the liquid's many arrangements. Bound waters may come off as it relaxes, which leaves more than 12 outer ones, and those further ones are subtracted at water's own chemical potential. The solute's conformation isn't searched again among the waters, so it may keep an inner hydrogen bond that they would really open. A free ligand, or an ion with only water's ligands, usually has the mean of two or three independent searches. Any CCSD(T) value with outer waters is ωB97M-V's, plus what CCSD(T) changes in the reaction without them, in which each proton is for this counted as H₃O⁺ less H₂O. There is none if a species has another form among the waters.", "free_energies": "All methods share the terms for nuclear motion: a rigid rotor with B3LYP-D4's unscaled harmonic vibrations, from differences of its forces, with Grimme's free-rotor entropy for modes under about 100 cm⁻¹. Small imaginary wavenumbers, which waters' nearly free turns often give, count as real. The terms include the spin's multiplicity and the symmetry number, which for a complex and its clusters is that of its donors on the nearest ideal polyhedron, halved if it's chiral and its ligand isn't. A linear complex has the whole molecule's, if that is larger. Other forms, conformers and orbital degeneracy aren't counted. Solutes are at 1 mol/L, and water is the pure liquid.", "stand_ins": "So it searched again, with a closed-shell element standing in for the centre, for the forms and outer waters of [Ni(P₂O₇)(H₂O)₄]²⁻. DFT relaxed both results with the real element, and the second was taken if it was clearly lower or a new form.", "energies": "Final energies are single points by PySCF, in the def2-TZVPD basis with density fitting, in SMD's continuum of water at 25 °C, with SMD18's radii for Br and I and at least 2 Å for each metal. Elements past Kr have def2's scalar-relativistic core potentials, and there is no other relativity, no spin–orbit coupling and no counterpoise correction. The second continuum is C-PCM, with 1.2 times the van der Waals radii (1.32 Å for H, and at least 2.4 Å for metals) and no surface tensions. The values in a vacuum are on the same structures. There most ions with two or more negative charges don't bind their last electrons, which only the basis holds in. Open shells are unrestricted. Several fillings of the centre's open shell were tried where its levels lie close. ", "water": "With outer waters, a water molecule's chemical potential is the step from (H₂O)₁₂ to (H₂O)₁₃, by the means of about 16 searches of each. Without them, it's that of one molecule in the continuum, at 55.34 mol/L.", "properties": "Charges, spins and Wiberg's bond orders are of ωB97M-V's orbitals in SMD, in intrinsic atomic orbitals that are built on the free atoms' Hartree–Fock orbitals. The frontier levels are that calculation's too, where the lowest empty one is often a diffuse state, and the dipole is about the centre of mass.", "tests": "Of 464 species that were searched again with twice the starts, 13 came out over 14 kJ/mol lower with outer waters, which is 2.5 powers of ten in a constant, and 13 as much higher. The largest fall was 25 kJ/mol. Of 925 searches of outer waters on ions that had several, 1 ended over 25 kJ/mol above their middle one, or the lower of two. Such a stray is left out, but wouldn't be noticed in a complex with a ligand, which nearly always has only one. In 189 reactions with no outer waters, ωB97M-V/def2-QZVPPD was 2.9 kJ/mol from the main method on average (4.2% of their free energies' mean size). In 189 reactions with no outer waters, ωB97M-V by Psi4 was 0.9 kJ/mol from the main method on average (1.3% of their free energies' mean size).", "runs": "The runs below include those on rival forms, whose warnings needn't apply to the forms that are used."}, "results": [{"model": "with 12 outer waters", "equation": "[Ni(H₂O)₆]²⁺ + P₂O₇⁴⁻ ⇌ [Ni(P₂O₇)(H₂O)₄]²⁻ + 2 H₂O", "known_error": "Against 553 binding constants that were measured, or follow from measured constants, ωB97M-V's values with 12 outer waters were 2.5 powers of ten off on average (50% of their mean size), with a mean error of +1.8. The other methods' average misses were: PBE0-D3(BJ) 3.3, r²SCAN-D4 2.9, CCSD(T) 2.5 (on 131). Between like-charged cases that differ only in the ion or the ligand, the 2741 changes were off by 67% of their measured mean size, and 92% of the 1754 of a power of ten or more had the right sign. Within one oxidation state, the 2708 changes were off by 67% of their measured mean size, and 92% of the 1736 of a power of ten or more had the right sign. The check of ωB97M-V, whose marks were 2 powers of ten, 50% and 85%, was missed. For the 172 with a ligand that we class, like this one, as binding by two donors, the mean error was +2.3, with a standard deviation of 1.8. For the 20 with this case's charges, the mean error was +9.3, with a standard deviation of 4.6. For the 43 with this ion, the mean error was +3.4, with a standard deviation of 2.5. For the 2 with this ligand, the mean error was +4.5.", "scatter": "Independent searches of one solute's outer waters scatter by about 6 kJ/mol, which here is a standard deviation of about 1.3 in the value.", "log₁₀ K of binding": {"ωB97M-V": 14.0, "PBE0-D3(BJ)": 15.0, "r²SCAN-D4": 14.3}, "agreement": "The 3 methods agree in sign, and span 1.0, or 7% of ωB97M-V's value. They share the structures and the model of the water, whose errors aren't in that spread."}, {"model": "with no outer waters", "equation": "[Ni(H₂O)₆]²⁺ + P₂O₇⁴⁻ ⇌ [Ni(P₂O₇)(H₂O)₄]²⁻ + 2 H₂O", "known_error": "Against 553 binding constants that were measured, or follow from measured constants, ωB97M-V's values with no outer waters were 9.3 powers of ten off on average (185% of their mean size), with a mean error of +9.3. The other methods' average misses were: PBE0-D3(BJ) 10.0, r²SCAN-D4 10.1, LC-ωPBE-D3(BJ) 10.4, CCSD(T) 9.1 (on 188). Between like-charged cases that differ only in the ion or the ligand, the 2741 changes were off by 121% of their measured mean size, and 93% of the 1754 of a power of ten or more had the right sign. Within one oxidation state, the 2708 changes were off by 120% of their measured mean size, and 93% of the 1736 of a power of ten or more had the right sign. The check of ωB97M-V, whose marks were 2 powers of ten, 50% and 85%, was missed. For the 172 with a ligand that we class, like this one, as binding by two donors, the mean error was +9.8, with a standard deviation of 4.6. For the 20 with this case's charges, the mean error was +22.1, with a standard deviation of 4.2. For the 43 with this ion, the mean error was +9.3, with a standard deviation of 5.4. For the 2 with this ligand, the mean error was +19.2.", "log₁₀ K of binding": {"ωB97M-V": 28.6, "PBE0-D3(BJ)": 29.6, "r²SCAN-D4": 30.6, "LC-ωPBE-D3(BJ)": 29.3}, "agreement": "The 4 methods agree in sign, and span 2.0, or 7% of ωB97M-V's value. They share the structures and the model of the water, whose errors aren't in that spread.", "in_another_continuum": {"ωB97M-V in C-PCM": 43.0}}], "free_energy's_parts_kJ_per_mol": {"ωB97M-V energy in a vacuum": -3139.9, "ωB97M-V SMD solvation": 2980.7, "B3LYP-D4 nuclear motion, with spin and symmetry": -3.8, "total with no outer waters": -163.0, "ωB97M-V change to the model with outer waters": 83.1, "total with 12 outer waters": -79.9}, "species": [{"species": "[Ni(H₂O)₆]²⁺", "spin": "triplet", "spins_tried": ["triplet"], "ωB97M-V_⟨S²⟩": 2.003, "coordination_number": 6, "shape": "octahedral", "bonds_to_the_centre": [{"donor": "H₂O", "B3LYP-D4_lengths_Å": [2.083, 2.084, 2.085, 2.086, 2.086, 2.088], "ωB97M-V_bond_orders": [0.17, 0.17, 0.17, 0.17, 0.17, 0.16]}], "ωB97M-V_charges_e": {"Ni": 1.42, "H₂O, on average": 0.1}, "ωB97M-V_spin_on_the_centre": 1.78, "most_positive_proton": {"on": "O", "ωB97M-V_charge_e": 0.436, "B3LYP-D4_bond_length_Å": 0.972}, "ωB97M-V_levels_eV": {"highest filled": -11.33, "lowest empty": 0.349}, "ωB97M-V_dipole_D": 3.65, "ωB97M-V_SMD_solvation_energy_kJ_per_mol": -916.6, "B3LYP-D4_zero_point_energy_kJ_per_mol": 390.5, "B3LYP-D4_symmetric_stretch_of_the_bonds_to_the_centre_cm⁻¹": 361, "symmetry_number": 24, "searched": {"relaxations by the learned potential": 264, "constitutions ranked by DFT": 7, "forms that DFT began to relax": 5}, "its_clusters_with_outer_waters": [{"hydrogen_bonds_given_to_the_outer_waters": 12, "hydrogen_bonds_taken_from_them": 6, "ωB97M-V_charge_on_them_e": 0.51, "B3LYP-D4_bonds_to_the_centre_Å": {"H₂O": [2.1, 2.103, 2.104, 2.112, 2.113, 2.114]}, "ωB97M-V_chemical_potential_less_that_with_no_outer_waters_kJ_per_mol": -19.2}, {"hydrogen_bonds_given_to_the_outer_waters": 12, "hydrogen_bonds_taken_from_them": 5, "ωB97M-V_charge_on_them_e": 0.55, "B3LYP-D4_bonds_to_the_centre_Å": {"H₂O": [2.098, 2.099, 2.101, 2.102, 2.119, 2.124]}, "ωB97M-V_chemical_potential_less_that_with_no_outer_waters_kJ_per_mol": -19.9}, {"hydrogen_bonds_given_to_the_outer_waters": 12, "hydrogen_bonds_taken_from_them": 5, "ωB97M-V_charge_on_them_e": 0.56, "B3LYP-D4_bonds_to_the_centre_Å": {"H₂O": [2.079, 2.094, 2.108, 2.108, 2.121, 2.14]}, "ωB97M-V_chemical_potential_less_that_with_no_outer_waters_kJ_per_mol": -19.3}]}, {"species": "P₂O₇⁴⁻", "spin": "singlet", "ωB97M-V_most_negative_donor's_charge_e": -1.22, "ωB97M-V_levels_eV": {"highest filled": -8.695, "lowest empty": 1.201}, "ωB97M-V_dipole_D": 1.78, "ωB97M-V_SMD_solvation_energy_kJ_per_mol": -3196.1, "B3LYP-D4_zero_point_energy_kJ_per_mol": 72.6, "symmetry_number": 2, "searched": {"relaxations by the learned potential": 220, "constitutions ranked by DFT": 1, "forms that DFT began to relax": 5}, "its_clusters_with_outer_waters": [{"hydrogen_bonds_given_to_the_outer_waters": 0, "hydrogen_bonds_taken_from_them": 14, "ωB97M-V_charge_on_them_e": -1.09, "ωB97M-V_chemical_potential_less_that_with_no_outer_waters_kJ_per_mol": -116.8}, {"hydrogen_bonds_given_to_the_outer_waters": 0, "hydrogen_bonds_taken_from_them": 16, "ωB97M-V_charge_on_them_e": -1.15, "ωB97M-V_chemical_potential_less_that_with_no_outer_waters_kJ_per_mol": -116.4}, {"hydrogen_bonds_given_to_the_outer_waters": 0, "hydrogen_bonds_taken_from_them": 14, "ωB97M-V_charge_on_them_e": -1.08, "ωB97M-V_chemical_potential_less_that_with_no_outer_waters_kJ_per_mol": -119.3}]}, {"species": "[Ni(P₂O₇)(H₂O)₄]²⁻", "spin": "triplet", "spins_tried": ["triplet"], "ωB97M-V_⟨S²⟩": 2.003, "coordination_number": 6, "shape": "octahedral", "opposite_each_other": ["H₂O and H₂O", "H₂O and phosphoryl O of P₂O₇", "H₂O and phosphoryl O of P₂O₇"], "bonds_to_the_centre": [{"donor": "phosphoryl O of P₂O₇", "B3LYP-D4_lengths_Å": [2.043, 2.044], "ωB97M-V_bond_orders": [0.2, 0.2]}, {"donor": "H₂O", "B3LYP-D4_lengths_Å": [2.117, 2.117, 2.126, 2.127], "ωB97M-V_bond_orders": [0.16, 0.16, 0.14, 0.14]}], "ωB97M-V_charges_e": {"Ni": 1.38, "P₂O₇": -3.49, "H₂O, on average": 0.03}, "ωB97M-V_spin_on_the_centre": 1.77, "most_positive_proton": {"on": "O", "ωB97M-V_charge_e": 0.431, "B3LYP-D4_bond_length_Å": 0.971}, "ωB97M-V_levels_eV": {"highest filled": -9.247, "lowest empty": 0.707}, "ωB97M-V_dipole_D": 31.0, "ωB97M-V_SMD_solvation_energy_kJ_per_mol": -1070.4, "B3LYP-D4_zero_point_energy_kJ_per_mol": 341.1, "symmetry_number": 2, "searched": {"relaxations by the learned potential": 528, "constitutions ranked by DFT": 64, "forms that DFT began to relax": 18}, "other_forms": [{"form": "[Ni(P₂O₇)(H₂O)₅]²⁻", "spin": "triplet", "shape": "octahedral", "donors": {"phosphoryl O of P₂O₇": 1, "H₂O": 5}, "free_energy_above_it_with_no_outer_waters_kJ_per_mol": {"ωB97M-V": 31.4, "PBE0-D3(BJ)": 24.8, "r²SCAN-D4": 25.2, "LC-ωPBE-D3(BJ)": 30.1}}], "B3LYP-D4_harmonic_wavenumbers_cm⁻¹": "66 73 83 90 98 115 132 135 148 166 180 182 209 218 243 258 277 294 295 316 324 325 349 416 441 456 459 464 466 496 499 521 545 552 568 589 608 622 680 833 948 980 1026 1035 1042 1046 1126 1139 1583 1587 1592 1597 2886 2890 3750 3751 3804 3806 3824 3826", "B3LYP-D4_atoms_Å": "Ni 0.000 0.000 0.000; O -0.492 0.778 -1.825; P -1.225 2.132 -1.890; O -0.493 3.187 -1.059; O -1.575 2.559 -3.291; O -2.670 1.882 -1.142; P -2.985 0.836 0.091; O -1.674 0.753 0.898; O -3.308 -0.506 -0.564; O -4.123 1.460 0.856; O -1.036 -1.768 -0.533; O 1.812 -0.762 -0.811; O 0.580 -0.926 1.825; O 1.016 1.782 0.524; H 1.923 1.783 0.184; H 1.840 -0.578 -1.764; H -1.035 -2.410 0.193; H 1.391 -0.546 2.199; H -1.981 -1.401 -0.574; H -0.103 -0.770 2.498; H 1.881 -1.728 -0.741; H 0.505 2.440 -0.054", "its_clusters_with_outer_waters": [{"hydrogen_bonds_given_to_the_outer_waters": 3, "hydrogen_bonds_taken_from_them": 12, "ωB97M-V_charge_on_them_e": -0.62, "B3LYP-D4_bonds_to_the_centre_Å": {"phosphoryl O of P₂O₇": [2.052, 2.083], "H₂O": [2.097, 2.114, 2.118, 2.127]}, "ωB97M-V_chemical_potential_less_that_with_no_outer_waters_kJ_per_mol": -71.9}], "the_first_cluster's_B3LYP-D4_atoms_Å": "Ni 0.000 0.000 0.000; O -0.252 0.738 -1.898; P -0.564 2.216 -2.171; O 0.484 3.130 -1.560; O -0.917 2.491 -3.617; O -1.952 2.514 -1.363; P -2.671 1.634 -0.213; O -1.535 1.197 0.741; O -3.287 0.418 -0.906; O -3.663 2.567 0.436; O -1.470 -1.469 -0.454; O 1.558 -1.230 -0.727; O 0.336 -0.858 1.884; O 1.408 1.531 0.399; H 2.307 1.226 0.203; H 1.441 -1.356 -1.700; H -1.770 -1.882 0.386; H 0.401 -0.183 2.577; H -2.223 -0.865 -0.715; H -0.448 -1.406 2.127; H 1.537 -2.120 -0.342; H 1.200 2.221 -0.293; O -0.434 5.035 0.176; H -0.430 4.479 0.986; H -0.097 4.411 -0.513; O -3.210 0.639 -3.707; H -2.471 1.269 -3.815; H -3.283 0.533 -2.731; O 0.149 0.744 -5.504; H 0.418 -0.016 -4.954; H -0.225 1.380 -4.850; O 0.802 -1.175 -3.393; H 0.364 -0.403 -2.946; H 0.131 -1.892 -3.316; O -4.742 -1.256 0.708; H -4.020 -1.698 1.187; H -4.267 -0.661 0.076; O -2.597 0.343 3.157; H -2.151 0.688 2.348; H -3.535 0.606 3.018; O -5.163 1.085 2.257; H -5.178 0.230 1.772; H -4.711 1.692 1.623; O -2.132 -2.095 2.172; H -2.283 -2.848 2.762; H -2.415 -1.274 2.664; O -3.126 5.171 -0.542; H -3.416 4.292 -0.211; H -2.174 5.199 -0.279; O -1.189 -3.013 -2.732; H -1.303 -2.551 -1.868; H -0.868 -3.898 -2.504; O -0.302 3.109 2.240; H 0.614 2.843 2.059; H -0.817 2.441 1.724; O -2.694 4.802 -3.375; H -2.115 4.021 -3.483; H -2.840 4.878 -2.406"}], "run_times": ["a search by a learned potential (OrbMol-v2, with a cheap continuum), with single points by B3LYP-D4 in C-PCM water in PySCF, 2 runs (3 to 19 atoms): 18 to 114 s each on 8 vCPUs (AMD EPYC, Intel Xeon).", "relaxation of the likeliest forms by B3LYP-D4 in C-PCM water, in PySCF, 2 runs (9 to 19 atoms): 200 to 481 s each on 8 vCPUs (AMD EPYC).", "a search by a learned potential (OrbMol-v2, with a cheap continuum), with single points and forces by B3LYP-D4 in C-PCM water in PySCF (19 atoms): 189 s on 8 vCPUs (AMD EPYC).", "relaxation of the likeliest forms by B3LYP-D4 in C-PCM water, in PySCF (3 atoms): 17 s on 4 vCPUs (AMD EPYC).", "vibrations by B3LYP-D4 in C-PCM water, in PySCF, 2 runs (3 to 9 atoms): 5 to 274 s each on 4 vCPUs (AMD EPYC).", "def2-TZVPD single points in PySCF, in four functionals in SMD water, and in ωB97M-V also in C-PCM and a vacuum, 7 runs (3 to 19 atoms): 11 to 470 s each on 4 vCPUs (AMD EPYC).", "vibrations by B3LYP-D4 in C-PCM water, in PySCF, 2 runs (19 to 22 atoms): 258 to 1,010 s each on 16 vCPUs (AMD EPYC).", "a search of outer waters by a learned potential (OrbMol-v2, with a cheap continuum), 7 runs (45 to 58 atoms): 633 to 1,410 s each on 32 vCPUs (AMD EPYC, Intel Xeon).", "relaxation with outer waters by B3LYP-D4 in C-PCM water, in PySCF, 6 runs (45 to 55 atoms): 872 to 1,776 s each on 16 vCPUs (AMD EPYC, Intel Xeon).", "vibrations with outer waters by B3LYP-D4 in C-PCM water, in PySCF, 20 runs (45 to 58 atoms): 1,165 to 3,743 s each on 32 vCPUs (AMD EPYC, Intel Xeon).", "def2-TZVPD single points in PySCF, in three functionals in SMD water, 6 runs (45 to 55 atoms): 686 to 1,486 s each on 16 vCPUs (AMD EPYC, Intel Xeon).", "a search by a learned potential (OrbMol-v2, with a cheap continuum), with single points by B3LYP-D4 in C-PCM water in PySCF (9 atoms): 36 s on 16 vCPUs (Intel Xeon).", "a search by a learned potential (OrbMol-v2, with a cheap continuum), with single points and forces by B3LYP-D4 in C-PCM water in PySCF (25 atoms): 1,038 s on 16 vCPUs (AMD EPYC).", "relaxation of the likeliest forms by B3LYP-D4 in C-PCM water, in PySCF, 2 runs (25 atoms): 1,631 to 1,770 s each on 16 vCPUs (AMD EPYC).", "a search by a learned potential (OrbMol-v2, with a cheap continuum and a closed-shell stand-in for the centre), with single points and forces by B3LYP-D4 in C-PCM water in PySCF (25 atoms): 1,398 s on 16 vCPUs (AMD EPYC).", "def2-TZVPD single points in PySCF, in four functionals in SMD water, and in ωB97M-V also in C-PCM and a vacuum, 4 runs (22 to 25 atoms): 933 to 1,650 s each on 8 vCPUs (AMD EPYC, Intel Xeon).", "vibrations by B3LYP-D4 in C-PCM water, in PySCF (25 atoms): 1,216 s on 32 vCPUs (AMD EPYC).", "relaxation with outer waters by B3LYP-D4 in C-PCM water, in PySCF, 2 runs (58 atoms): 1,996 to 3,631 s each on 32 vCPUs (AMD EPYC).", "a search of outer waters by a learned potential (OrbMol-v2, with a cheap continuum), with a closed-shell stand-in for the centre (58 atoms): 1,731 s on 32 vCPUs (AMD EPYC).", "def2-TZVPD single points in PySCF, in three functionals in SMD water (58 atoms): 1,204 s on 32 vCPUs (AMD EPYC)."]}